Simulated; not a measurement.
{"formula": "Fe3Rh12Zn", "space_group": "P4/mmm", "property": "orbital make-up of the electronic states", "method": {"name": "r²SCAN, with Löwdin's projections of the states", "program": "our DFT code", "known_error": "In our tests on 61 crystals, our DFT code and VASP agreed within 0.05 eV on a centre and 1 point on a share nine times in ten, but another choice of orbitals often changes a share by 10 to 60% of itself, and typically moves a centre by 0.1 eV, or by 0.3 for an early metal's d and 0.7 for a metal's p."}, "notes": ["Our DFT code projects the states on free atoms' orbitals, made orthogonal by Löwdin's method, and our own script averages over energy, so counts and shares are approximate.", "A shell's centre is the mean energy of the middle 80% of its filled states, over all its element's atoms, and its marks are the means around their 10% and 90% points. Its count includes its share of the bonds, so a formally empty shell has one too.", "In our tests against measurement (in arXiv:1505.05245 and arXiv:2007.11150), r²SCAN put the d states of Zn and Cd 1.6 to 3.2 eV too high.", "Energies are from the Fermi level, and states are counted down to −12 eV, or −17 for Zn 3d. A shell may have gaps between its marks, so its centre is a mean and needn't be a level. Weight in a distant band can pull a mark far out, and the centre too.", "Densities of states are of both spins, and are converged to about 5%, except beside narrow peaks and in dips. Those at the Fermi level are averaged over about 0.1 eV, so beside a steep edge they take in its tail.", "The rest of the states lies in shells that aren't named, such as most elements' outer s, or in no orbital, as between the atoms. Most metals' empty p shells aren't projected on, so their neighbours' counts and shares take in part of that weight.", "The remaining notes are on the crystal's structure and ground state.", "r²SCAN puts the magnetic metals Cr, Fe and Co too low in energy beside many of their compounds, so one that has been made can seem unstable, most of all where that element is among its competing phases.", "r²SCAN can give a metal moments that are too large, or that the real one lacks, and can choose the wrong order."], "caution": "The crystal's structure or ground state is in some doubt; see the notes after the results.", "values": {"filled_shells": {"Fe 3d": {"electrons_per_atom": 6.4, "centre_eV": -3.68, "lower_mark_eV": -5.4, "upper_mark_eV": -1.1}, "Rh 4d": {"electrons_per_atom": 8.3, "centre_eV": -2.8, "lower_mark_eV": -5.2, "upper_mark_eV": -0.6}, "Zn 3d": {"electrons_per_atom": 10.0, "centre_eV": -7.1, "lower_mark_eV": -7.2, "upper_mark_eV": -6.2}}, "states_at_the_fermi_level_per_eV_per_atom": 0.81, "mean_states_per_eV_per_atom_in_ranges_from_the_fermi_level": {"−1.5 to 0 eV": 1.38, "−0.3 to 0 eV": 1.06, "0 to 0.3 eV": 0.83, "0 to 1.5 eV": 1.01}, "shares_at_the_fermi_level_percent": {"Rh 4d": 77, "Fe 3d": 10, "the rest": 13}, "states_at_the_fermi_level_per_eV_per_atom_of_its_element": {"Fe 3d": 0.44, "Rh 4d": 0.83, "Zn 3d": 0.023}}, "structure": {"cell": {"a": 3.782, "c": 15.11}, "sites": [["Fe", "1a", 0, 0, 0], ["Fe", "2g", 0, 0, 0.2512], ["Rh", "1c", 0.5, 0.5, 0], ["Rh", "1d", 0.5, 0.5, 0.5], ["Rh", "2h", 0.5, 0.5, 0.2481], ["Rh", "4i", 0, 0.5, 0.1244], ["Rh", "4i", 0, 0.5, 0.3727], ["Zn", "1b", 0, 0, 0.5]], "relaxed_in": "r²SCAN", "starting_structure": "a calculated one from the Alexandria database"}, "ground_state": {"method": "r²SCAN", "program": "our DFT code", "energy_above_hull_meV_per_atom": 56, "magnetic_order": "antiferromagnetic", "kind_of_order_is_decided_in_this_method": false}, "notes_on_the_results": {"notes": ["Within 1.5 eV of the Fermi level the density of states, per eV and atom and averaged over about 0.1 eV, is highest (1.73) at −0.80 eV. Within 1.5 eV of the Fermi level it is lowest (0.79) at +0.05 eV.", "The remaining notes are on the crystal's structure and ground state.", "The magnetic order is undecided, since the lowest states are too close to rank with confidence."]}, "run_times": {"this_property": ["Our DFT code, r²SCAN single point with density of states (32 atoms, 243 k-points, 867-point k-mesh for the density of states, spin-polarised): 9.2 min on 16 vCPUs (Intel Xeon)."]}}